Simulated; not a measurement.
{"formula": "Ca2PdAuN", "space_group": "P4/mmm", "property": "optical response and colour of a metal", "method": {"name": "r²SCAN", "program": "dft", "known_error": "In our tests on 21 metals, its reflectance near 633 nm missed the measured one by 4 percentage points in the median, but by 19 to 28 in copper, TiN and AuAl₂, and in an earlier test by 38 in VN."}, "notes": ["The spectrum is that of independent particles, without local fields or spin–orbit coupling. The free electrons' damping isn't calculated, but taken as 0.1 eV. The transitions between bands are smeared by 0.1 eV, and their lifetimes, which would smooth peaks and dips, are left out.", "r²SCAN puts the filled d bands of Au too high, so any transitions from them begin too low, in a true metal by some tenths of an eV. These are the figures of the magnetic order that is given, and can change much with that order. The plasma energy and colour can be far off if the moments are false.", "The lowest plasmon is taken as the first energy at which ε₁ rises through zero with an ε₂ under 2, or under 5 if that zero is sharp. The strongest peak of energy loss can lie far higher. Over 8 eV ε₁ often grazes zero, so the plasmon can be many eV wide, and another zero could have counted. Its energy hasn't been tested against measurement."], "caution": "The crystal's structure or ground state is in some doubt; see the notes after the results.", "values": {"unscreened_plasma_energy_of_free_electrons_eV": 3.13, "least_unscreened_plasma_energy_over_polarisations_eV": 2.15, "polarisation_of_plasmon_and_onset": "along c", "lowest_plasmon_eV": 9.46, "interband_onset_eV": null, "reflectance_percent": {"450 nm": 40, "550 nm": 51, "633 nm": 57, "650 nm": 57}, "permittivity_at_633_nm": {"ε1": 7.6, "ε2": 16}, "dip_in_reflectance": {"wavelength_nm": 450, "reflectance_percent": 40}, "interband_ε2": {"0.5 eV": 34, "0.75 eV": 17, "1 eV": 8.7, "1.25 eV": 7.7, "1.5 eV": 8.2, "2 eV": 17, "3 eV": 8.5, "5 eV": 4.0}, "colour_CIELAB": {"L*": 77, "a*": 3, "b*": 11, "C*": 11}, "sunlight_absorbed_by_an_opaque_piece_percent": 48, "daylight_through_a_10_nm_film_percent": 39, "width_of_hyperbolic_range_eV": 0.83, "absorption_of_a_small_sphere_in_water_um2_per_um3": {"400 to 700 nm": 24, "700 to 1350 nm": 4.4}, "mean_interband_ε2_from_800_to_2500_nm": 13}, "structure": {"cell": {"a": 4.889, "c": 3.982}, "sites": [["Ca", "2e", 0, 0.5, 0.5], ["Pd", "1a", 0, 0, 0], ["Au", "1c", 0.5, 0.5, 0], ["N", "1b", 0, 0, 0.5]], "relaxed_in": "r²SCAN", "starting_structure": "a calculated one from the Alexandria database"}, "ground_state": {"method": "r²SCAN", "program": "dft", "energy_above_hull_meV_per_atom": 61, "magnetic_order": "antiferromagnetic"}, "notes_on_the_results": {"notes": ["A reflectance is a flat surface's at normal incidence, and the colour is that of its mirror reflection in daylight. They and ε are means over polarisations. The film is free-standing, and the sunlight is AM1.5G. The sphere is far smaller than the wavelength, and a value for a range is a mean over photon energy. The dip is the lowest clear local minimum from 390 to 750 nm, and its place is only rough.", "The crystal is so anisotropic that the film is calculated from the whole tensor of ε, and not from its mean. The film's value is the daylight that passes through flat grains which are much wider than the wavelength, averaged over all their orientations, for unpolarised light that falls face on. A single crystal 10 nm thick would pass 21 to 45%, depending on its orientation. A film whose grains are far smaller than its thickness would pass 32%, by Bruggeman's effective medium. We haven't tested either model of the grains against a measured film, and grains of a size between them can give a value outside both.", "The free electrons' plasma energy is 3.13 eV (2.2 across c and 4.5 along c). The plasmon is given for light polarised along c, where the crystal conducts best. That polarisation's ε₁ first rises through zero at 2.48 eV, but with an ε₂ of 3.0 that is too damped to count as a plasmon. With such a loss a zero counts only if its width is under a fifth of its energy, and this one's width is 0.73 eV. The lowest zero that is sharp, or has little loss, is the plasmon at 9.46 eV.", "Up to 8 eV, the mean ε₂ of the transitions between bands has local peaks of 18 at 2.1 eV and 4.0 at 7.0 eV. For light polarised along c, the ε₂ of the transitions between bands is already over 1 at 0.3 eV, the lowest energy that is looked at, so no onset is given. A clear window, in which it stays under 1 just above the plasmon, is looked for only where the plasmon lies under 5 eV.", "At 633 nm, by axis, ε is 14 + 23i across c and −5.4 + 3.2i along c. Depending on the polarisation, it reflects 51% across c and 69% along c, a contrast of 18 points.", "Between 0.5 and 5 eV, a small sphere of it in water absorbs with its most prominent peak at 2.14 eV, where its cross-section for each volume is 30 μm² per μm³ and ε is −3.1 + 3.1i for the polarisation that absorbs most. By 5 eV that cross-section has risen further, to 64. The sphere's plasmon needs ε₁ near −3.5 and a small ε₂.", "From 0.97 eV to 1.80 eV the crystal is hyperbolic: ε₁ is negative for one polarisation and positive for another, and in both larger in size than ε₂. The loss matters least at 1.20 eV, where ε is 12 + 7.4i across c and −25 + 9.4i along c. Its lower end is set by the positive ε₁, and just beyond it ε is 6.7 + 6.7i across c. Its upper end is set by the positive ε₁, and just beyond it ε is 17 + 17i across c.", "The remaining notes are on the crystal's structure and ground state.", "Only some starts reach its moments, and DFT often gives such a metal moments that the real one lacks, so this one's may not be real."]}, "run_times": {"this_property": ["r²SCAN single point with independent-particle optics (10 atoms, 448 k-points, 112-point k-mesh for the optics, 150 bands, k·p interpolation between the k-points, spin-polarised): 2.2 min on 4 vCPUs (AMD EPYC)."]}}